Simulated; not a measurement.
{"reaction": "[CoCl(H₂O)₅]²⁺ + Cl⁻ ⇌ [CoCl₂(H₂O)₄]⁺ + H₂O", "what": "Binding of Cl⁻, to give Co(III) with 2 × chloride, at a net charge of +1", "ligand": {"name": "chloride", "as_a_neutral_molecule": "HCl", "SMILES_without_its_movable_protons,_and_with_its_donors_numbered": "[Cl-:1]"}, "about": "An equilibrium in water at 25 °C and infinite dilution, of the sort that decides what wet etches, cleans and polishes dissolve and keep in solution. A complex here has one central atom, and is given in its lowest form found, with whatever number of bound waters that has. Ions and ligands are crossed to fill series, so many of these species would really precipitate, polymerise or react further, or form too slowly to be seen, and none of that is considered.", "series": ["Binding of Cl⁻, to give M(III) with 2 × chloride, at a net charge of +1", "Binding of L, with a charge of −1, to give Co(III) with 2 × L, at a net charge of +1", "Binding of Cl⁻, to give Co(III) with n × chloride, at a net charge of +3 − n"], "method": {"solvent": "There are two models of the water, both inside a continuum. The fuller one gives each solute 12 explicit outer waters, beyond any that are bound to its centre. The other has no outer waters. The continuum has no hydrogen bonds, and hydrates small or highly charged ions too weakly, so without outer waters a reaction that neutralises charge is often too favourable by many powers of ten.", "structures": "The learned potential OrbMol-v2, with a cheap continuum and corrections from DFT, searched the number of bound waters, the donors, the protons' places, the shape and the conformation. The lowest forms were then relaxed in B3LYP-D4 by PySCF, in C-PCM water with SMD's radii, with def2-SVP on H to F, def2-TZVP on heavier atoms (less the main groups' f functions), and diffuse functions on N, chalcogens and halogens. They were ranked by their free energy in ωB97M-V, the main method, less 8 kJ/mol for each bound water, which is our estimate of its gain from outer waters. The lowest was given outer waters, as were any close second and any likely form with one or two more bound waters, which may last only among outer ones. The lowest of those was then taken, by that method and the potential's vibrations, or by DFT's own where those were in doubt. It's used in every method. The model with no outer waters uses the form from which that cluster was begun, which needn't be its own lowest. Except under its clusters, a species is described below as it is with no outer waters.", "outer_waters": "The learned potential searched about 250 arrangements of the outer waters on that form, and B3LYP-D4 relaxed the whole of the likeliest cluster in which the solute keeps its protons and ligands. Its vibrations are from one-sided differences of DFT's forces, less the potential's estimate of their anharmonic error. A solute X has the chemical potential of X(H₂O)₁₂, less that of (H₂O)₁₂ at a twelfth of the liquid's concentration. One minimum so stands for the liquid's many arrangements. Bound waters may come off as it relaxes, which leaves more than 12 outer ones, and those further ones are subtracted at water's own chemical potential. The solute's conformation isn't searched again among the waters, so it may keep an inner hydrogen bond that they would really open. A free ligand, or an ion with only water's ligands, usually has the mean of two or three independent searches. Any CCSD(T) value with outer waters is ωB97M-V's, plus what CCSD(T) changes in the reaction without them, in which each proton is for this counted as H₃O⁺ less H₂O. There is none if a species has another form among the waters.", "free_energies": "All methods share the terms for nuclear motion: a rigid rotor with B3LYP-D4's unscaled harmonic vibrations, from differences of its forces, with Grimme's free-rotor entropy for modes under about 100 cm⁻¹. Small imaginary wavenumbers, which waters' nearly free turns often give, count as real. The terms include the spin's multiplicity and the symmetry number, which for a complex and its clusters is that of its donors on the nearest ideal polyhedron, halved if it's chiral and its ligand isn't. A linear complex has the whole molecule's, if that is larger. Other forms, conformers and orbital degeneracy aren't counted. Solutes are at 1 mol/L, and water is the pure liquid.", "stand_ins": "So it searched again, with a closed-shell element standing in for the centre, for the forms of [CoCl(H₂O)₅]²⁺, and for the forms of [CoCl₂(H₂O)₄]⁺. DFT relaxed both results with the real element, and the second was taken if it was clearly lower or a new form.", "energies": "Final energies are single points by PySCF, in the def2-TZVPD basis with density fitting, in SMD's continuum of water at 25 °C, with SMD18's radii for Br and I and at least 2 Å for each metal. Elements past Kr have def2's scalar-relativistic core potentials, and there is no other relativity, no spin–orbit coupling and no counterpoise correction. The second continuum is C-PCM, with 1.2 times the van der Waals radii (1.32 Å for H, and at least 2.4 Å for metals) and no surface tensions. The values in a vacuum are on the same structures. There most ions with two or more negative charges don't bind their last electrons, which only the basis holds in. CCSD(T) is a composite estimate of its basis limit in a vacuum, with ωB97M-V's solvation energy added: Hartree–Fock in quadruple zeta, MP2's correlation extrapolated from triple and quadruple zeta (both by PySCF), and Psi4's DLPNO-CCSD(T) less its local MP2 in triple zeta, with its normal cut-offs, but for a tight one on pairs and looser ones on triples. The bases are jun-cc-pV(n+d)Z for H, B to F and Al to Cl, cc-pwCVnZ for the d block, and aug-cc-pwCVnZ less its highest diffuse shell for the heavier p block, with core potentials from Cu on. The d block's outer cores and the heavier p block's d shells are correlated, and other cores are frozen. On 14 small reactions of ours, the local approximation was 0.014 eV (0.6% of their mean size) from canonical CCSD(T) on average, and at most 0.04 eV (3%), and bound every complex a little too weakly.", "water": "With outer waters, a water molecule's chemical potential is the step from (H₂O)₁₂ to (H₂O)₁₃, by the means of about 16 searches of each. Without them, it's that of one molecule in the continuum, at 55.34 mol/L.", "properties": "Charges, spins and Wiberg's bond orders are of ωB97M-V's orbitals in SMD, in intrinsic atomic orbitals that are built on the free atoms' Hartree–Fock orbitals. The frontier levels are that calculation's too, where the lowest empty one is often a diffuse state, and the dipole is about the centre of mass.", "tests": "Of 464 species that were searched again with twice the starts, 13 came out over 14 kJ/mol lower with outer waters, which is 2.5 powers of ten in a constant, and 13 as much higher. The largest fall was 25 kJ/mol. Of 925 searches of outer waters on ions that had several, 1 ended over 25 kJ/mol above their middle one, or the lower of two. Such a stray is left out, but wouldn't be noticed in a complex with a ligand, which nearly always has only one. In 189 reactions with no outer waters, ωB97M-V/def2-QZVPPD was 2.9 kJ/mol from the main method on average (4.2% of their free energies' mean size). In 189 reactions with no outer waters, ωB97M-V by Psi4 was 0.9 kJ/mol from the main method on average (1.3% of their free energies' mean size).", "runs": "The runs below include those on rival forms, whose warnings needn't apply to the forms that are used."}, "doubts": ["Some of these results are doubtful; see the notes after them."], "results": [{"model": "with 12 outer waters", "equation": "[CoCl(H₂O)₅]²⁺ + Cl⁻ ⇌ [CoCl₂(H₂O)₄]⁺ + H₂O", "known_error": "Against 553 binding constants that were measured, or follow from measured constants, ωB97M-V's values with 12 outer waters were 2.5 powers of ten off on average (50% of their mean size), with a mean error of +1.8. The other methods' average misses were: PBE0-D3(BJ) 3.3, r²SCAN-D4 2.9, CCSD(T) 2.5 (on 131). Between like-charged cases that differ only in the ion or the ligand, the 2741 changes were off by 67% of their measured mean size, and 92% of the 1754 of a power of ten or more had the right sign. Within one oxidation state, the 2708 changes were off by 67% of their measured mean size, and 92% of the 1736 of a power of ten or more had the right sign. The check of ωB97M-V, whose marks were 2 powers of ten, 50% and 85%, was missed. For the 270 with a ligand that we class, like this one, as binding by one donor, the mean error was +0.3, with a standard deviation of 1.9. For the 137 with this case's charges, the mean error was +1.3, with a standard deviation of 2.0. For the 2 with this ion, the mean error was +4.0. For the 39 with this ligand, the mean error was −1.0, with a standard deviation of 2.0.", "scatter": "Independent searches of one solute's outer waters scatter by about 6 kJ/mol, which here is a standard deviation of about 1.5 in the value.", "log₁₀ K of binding": {"ωB97M-V": -0.6, "PBE0-D3(BJ)": -0.4, "r²SCAN-D4": -0.6, "CCSD(T)": 0.1}, "agreement": "The 4 methods differ in sign, and span 0.7. They share the structures and the model of the water, whose errors aren't in that spread."}, {"model": "with no outer waters", "equation": "[CoCl(H₂O)₅]²⁺ + Cl⁻ ⇌ [CoCl₂(H₂O)₄]⁺ + H₂O", "known_error": "Against 553 binding constants that were measured, or follow from measured constants, ωB97M-V's values with no outer waters were 9.3 powers of ten off on average (185% of their mean size), with a mean error of +9.3. The other methods' average misses were: PBE0-D3(BJ) 10.0, r²SCAN-D4 10.1, LC-ωPBE-D3(BJ) 10.4, CCSD(T) 9.1 (on 188). Between like-charged cases that differ only in the ion or the ligand, the 2741 changes were off by 121% of their measured mean size, and 93% of the 1754 of a power of ten or more had the right sign. Within one oxidation state, the 2708 changes were off by 120% of their measured mean size, and 93% of the 1736 of a power of ten or more had the right sign. The check of ωB97M-V, whose marks were 2 powers of ten, 50% and 85%, was missed. For the 270 with a ligand that we class, like this one, as binding by one donor, the mean error was +6.9, with a standard deviation of 5.1. For the 137 with this case's charges, the mean error was +7.7, with a standard deviation of 4.2. For the 2 with this ion, the mean error was +27.5. For the 39 with this ligand, the mean error was +8.3, with a standard deviation of 4.2.", "log₁₀ K of binding": {"ωB97M-V": 10.0, "PBE0-D3(BJ)": 11.0, "r²SCAN-D4": 11.1, "LC-ωPBE-D3(BJ)": 10.8, "CCSD(T)": 10.7}, "agreement": "The 5 methods agree in sign, and span 1.1, or 11% of ωB97M-V's value. They share the structures and the model of the water, whose errors aren't in that spread.", "in_another_continuum": {"ωB97M-V in C-PCM": 11.2}}], "free_energy's_parts_kJ_per_mol": {"ωB97M-V energy in a vacuum": -925.4, "ωB97M-V SMD solvation": 872.0, "B3LYP-D4 nuclear motion, with spin and symmetry": -3.4, "total with no outer waters": -56.9, "ωB97M-V change to the model with outer waters": 60.6, "total with 12 outer waters": 3.7}, "species": [{"species": "[CoCl(H₂O)₅]²⁺", "spin": "singlet", "spins_tried": ["singlet", "quintet"], "coordination_number": 6, "shape": "octahedral", "opposite_each_other": ["Cl and H₂O", "H₂O and H₂O", "H₂O and H₂O"], "bonds_to_the_centre": [{"donor": "Cl", "B3LYP-D4_lengths_Å": [2.213], "ωB97M-V_bond_orders": [0.6]}, {"donor": "H₂O", "B3LYP-D4_lengths_Å": [1.919, 1.92, 1.922, 1.923, 1.962], "ωB97M-V_bond_orders": [0.35, 0.35, 0.35, 0.35, 0.27]}], "ωB97M-V_charges_e": {"Co": 1.43, "Cl": -0.53, "H₂O, on average": 0.22}, "most_positive_proton": {"on": "O", "ωB97M-V_charge_e": 0.458, "B3LYP-D4_bond_length_Å": 0.976}, "ωB97M-V_levels_eV": {"highest filled": -10.973, "lowest empty": -1.569}, "ωB97M-V_dipole_D": 8.28, "ωB97M-V_SMD_solvation_energy_kJ_per_mol": -978.8, "CCSD_T1_diagnostic": 0.0313, "B3LYP-D4_zero_point_energy_kJ_per_mol": 345.0, "symmetry_number": 4, "searched": {"relaxations by the learned potential": 792, "constitutions ranked by DFT": 15, "forms that DFT began to relax": 21}, "other_forms": [{"form": "[CoCl(H₂O)₅]²⁺", "spin": "quintet", "shape": "octahedral", "donors": {"Cl": 1, "H₂O": 5}, "free_energy_above_it_with_no_outer_waters_kJ_per_mol": {"ωB97M-V": 34.2, "PBE0-D3(BJ)": -6.9, "r²SCAN-D4": 19.0, "LC-ωPBE-D3(BJ)": 33.8}}], "its_clusters_with_outer_waters": [{"hydrogen_bonds_given_to_the_outer_waters": 9, "hydrogen_bonds_taken_from_them": 1, "ωB97M-V_charge_on_them_e": 0.8, "B3LYP-D4_bonds_to_the_centre_Å": {"Cl": [2.262], "H₂O": [1.915, 1.922, 1.923, 1.932, 1.933]}, "ωB97M-V_chemical_potential_less_that_with_no_outer_waters_kJ_per_mol": -73.7}]}, {"species": "Cl⁻", "spin": "singlet", "ωB97M-V_most_negative_donor's_charge_e": -1.0, "ωB97M-V_levels_eV": {"highest filled": -8.9, "lowest empty": 2.17}, "ωB97M-V_dipole_D": 0.0, "ωB97M-V_SMD_solvation_energy_kJ_per_mol": -269.7, "CCSD_T1_diagnostic": 0.0066, "B3LYP-D4_zero_point_energy_kJ_per_mol": 0.0, "symmetry_number": 1, "its_clusters_with_outer_waters": [{"hydrogen_bonds_given_to_the_outer_waters": 0, "hydrogen_bonds_taken_from_them": 4, "ωB97M-V_charge_on_them_e": -0.25, "ωB97M-V_chemical_potential_less_that_with_no_outer_waters_kJ_per_mol": -32.2}, {"hydrogen_bonds_given_to_the_outer_waters": 0, "hydrogen_bonds_taken_from_them": 4, "ωB97M-V_charge_on_them_e": -0.27, "ωB97M-V_chemical_potential_less_that_with_no_outer_waters_kJ_per_mol": -30.5}, {"hydrogen_bonds_given_to_the_outer_waters": 0, "hydrogen_bonds_taken_from_them": 4, "ωB97M-V_charge_on_them_e": -0.26, "ωB97M-V_chemical_potential_less_that_with_no_outer_waters_kJ_per_mol": -31.9}]}, {"species": "[CoCl₂(H₂O)₄]⁺", "spin": "singlet", "spins_tried": ["singlet", "quintet"], "coordination_number": 6, "shape": "octahedral", "opposite_each_other": ["Cl and Cl", "H₂O and H₂O", "H₂O and H₂O"], "bonds_to_the_centre": [{"donor": "Cl", "B3LYP-D4_lengths_Å": [2.251, 2.251], "ωB97M-V_bond_orders": [0.47, 0.48]}, {"donor": "H₂O", "B3LYP-D4_lengths_Å": [1.93, 1.933, 1.933, 1.936], "ωB97M-V_bond_orders": [0.34, 0.34, 0.34, 0.34]}], "ωB97M-V_charges_e": {"Co": 1.36, "Cl, on average": -0.59, "H₂O, on average": 0.21}, "most_positive_proton": {"on": "O", "ωB97M-V_charge_e": 0.449, "B3LYP-D4_bond_length_Å": 0.975}, "ωB97M-V_levels_eV": {"highest filled": -10.67, "lowest empty": -1.52}, "ωB97M-V_dipole_D": 3.81, "ωB97M-V_SMD_solvation_energy_kJ_per_mol": -345.7, "CCSD_T1_diagnostic": 0.0295, "B3LYP-D4_zero_point_energy_kJ_per_mol": 280.5, "symmetry_number": 8, "searched": {"relaxations by the learned potential": 792, "constitutions ranked by DFT": 24, "forms that DFT began to relax": 26}, "other_forms": [{"form": "[CoCl₂(H₂O)₄]⁺", "spin": "quintet", "shape": "octahedral", "donors": {"Cl": 2, "H₂O": 4}, "free_energy_above_it_with_no_outer_waters_kJ_per_mol": {"ωB97M-V": 18.1, "PBE0-D3(BJ)": -5.4, "r²SCAN-D4": 69.6, "LC-ωPBE-D3(BJ)": 24.2}}, {"form": "[CoCl₂(H₂O)₄]⁺", "spin": "quintet", "shape": "octahedral", "donors": {"Cl": 2, "H₂O": 4}, "free_energy_above_it_with_no_outer_waters_kJ_per_mol": {"ωB97M-V": 23.3, "PBE0-D3(BJ)": -17.5, "r²SCAN-D4": 6.2, "LC-ωPBE-D3(BJ)": 22.6}}], "B3LYP-D4_harmonic_wavenumbers_cm⁻¹": "52 139 147 156 161 188 198 207 224 242 257 261 265 282 374 411 444 474 484 622 660 671 688 768 783 792 846 1565 1570 1575 1580 3687 3688 3691 3697 3760 3761 3762 3763", "B3LYP-D4_atoms_Å": "Co 0.000 0.000 0.000; Cl 0.094 -1.978 -1.072; Cl -0.100 1.977 1.071; O -1.931 -0.079 -0.041; O 1.930 0.036 0.115; O 0.004 0.923 -1.695; O -0.016 -0.926 1.701; H -2.338 0.807 -0.030; H 2.367 -0.420 -0.628; H 0.574 0.503 -2.366; H -0.603 -0.501 2.352; H -2.261 -0.518 -0.846; H 2.289 0.942 0.127; H -0.341 -1.841 1.605; H 0.311 1.846 -1.617", "its_clusters_with_outer_waters": [{"hydrogen_bonds_given_to_the_outer_waters": 8, "hydrogen_bonds_taken_from_them": 1, "ωB97M-V_charge_on_them_e": 0.6, "B3LYP-D4_bonds_to_the_centre_Å": {"Cl": [2.276, 2.279], "H₂O": [1.911, 1.927, 1.933, 1.96]}, "ωB97M-V_chemical_potential_less_that_with_no_outer_waters_kJ_per_mol": -53.7}], "the_first_cluster's_B3LYP-D4_atoms_Å": "Co 0.000 0.000 0.000; Cl 0.279 -1.759 -1.422; Cl -0.265 1.721 1.465; O -1.939 -0.285 -0.001; O 1.906 0.285 -0.024; O -0.243 1.200 -1.467; O 0.233 -1.208 1.491; H -2.395 0.603 0.021; H 2.275 0.178 -0.950; H 0.112 0.883 -2.342; H -0.266 -0.917 2.306; H -2.230 -0.671 -0.874; H 2.167 1.224 0.209; H -0.131 -2.120 1.301; H 0.114 2.125 -1.328; O -1.204 2.477 -4.655; H -1.595 2.547 -5.539; H -1.948 2.221 -4.043; O -1.268 -0.726 3.665; H -2.061 -1.127 3.241; H -1.464 0.223 3.714; O -2.698 -1.096 -2.450; H -3.408 -1.750 -2.550; H -1.884 -1.544 -2.741; O -3.158 1.647 -2.978; H -3.016 0.680 -2.894; H -3.096 1.968 -2.054; O -3.058 2.157 -0.167; H -3.897 2.337 0.287; H -2.390 2.682 0.307; O 0.494 4.449 -3.800; H -0.169 3.804 -4.150; H 0.106 5.324 -3.951; O 0.652 3.686 -1.232; H 0.030 4.216 -0.710; H 0.615 4.052 -2.159; O 0.610 0.598 -3.936; H -0.003 1.253 -4.356; H 0.300 -0.276 -4.218; O 2.797 2.784 0.234; H 2.741 3.167 1.122; H 2.085 3.231 -0.283; O 2.971 0.241 -2.479; H 3.577 0.995 -2.535; H 2.231 0.460 -3.087; O -3.062 -1.947 1.953; H -4.027 -2.030 1.925; H -2.816 -1.326 1.232; O -0.961 -3.601 1.246; H -1.837 -3.218 1.478; H -1.032 -3.843 0.310"}], "notes_on_the_results": {"doubts": ["[CoCl(H₂O)₅]²⁺: CCSD's T1 diagnostic is large, at 0.031, so CCSD(T) is less sure than usual.", "[CoCl₂(H₂O)₄]⁺: Its closed shell is unstable: letting the spins polarise lowers PBE0's energy by 0.01 eV in a small basis, but the energies are the closed shell's."]}, "run_times": ["a search by a learned potential (OrbMol-v2, with a cheap continuum), with single points by B3LYP-D4 in C-PCM water in PySCF, 7 runs (3 to 20 atoms): 18 to 781 s each on 8 vCPUs (AMD EPYC, Intel Xeon).", "relaxation of the likeliest forms by B3LYP-D4 in C-PCM water, in PySCF, 12 runs (15 to 20 atoms): 92 to 1,760 s each on 8 vCPUs (AMD EPYC, Intel Xeon).", "a search by a learned potential (OrbMol-v2, with a cheap continuum), with single points and forces by B3LYP-D4 in C-PCM water in PySCF, 4 runs (15 to 20 atoms): 102 to 717 s each on 8 vCPUs (AMD EPYC, Intel Xeon).", "a search by a learned potential (OrbMol-v2, with a cheap continuum and a closed-shell stand-in for the centre), with single points and forces by B3LYP-D4 in C-PCM water in PySCF, 2 runs (15 to 17 atoms): 211 to 275 s each on 8 vCPUs (Intel Xeon).", "relaxation of the likeliest forms by B3LYP-D4 in C-PCM water, in PySCF (3 atoms): 17 s on 4 vCPUs (AMD EPYC).", "vibrations by B3LYP-D4 in C-PCM water, in PySCF (3 atoms): 5 s on 4 vCPUs (AMD EPYC).", "def2-TZVPD single points in PySCF, in four functionals in SMD water, and in ωB97M-V also in C-PCM and a vacuum, 19 runs (1 to 17 atoms): 9 to 973 s each on 4 vCPUs (AMD EPYC, Intel Xeon).", "vibrations by B3LYP-D4 in C-PCM water, in PySCF, 7 runs (15 to 17 atoms): 221 to 500 s each on 16 vCPUs (AMD EPYC, Intel Xeon).", "a search of outer waters by a learned potential (OrbMol-v2, with a cheap continuum), 5 runs (37 to 53 atoms): 419 to 1,203 s each on 32 vCPUs (AMD EPYC).", "relaxation with outer waters by B3LYP-D4 in C-PCM water, in PySCF, 5 runs (37 to 53 atoms): 310 to 1,254 s each on 16 vCPUs (AMD EPYC, Intel Xeon).", "vibrations with outer waters by B3LYP-D4 in C-PCM water, in PySCF, 7 runs (37 to 53 atoms): 642 to 3,059 s each on 32 vCPUs (AMD EPYC, Intel Xeon).", "def2-TZVPD single points in PySCF, in three functionals in SMD water, 2 runs (51 to 53 atoms): 1,575 to 1,807 s each on 16 vCPUs (AMD EPYC, Intel Xeon).", "single point by B3LYP-D4 in C-PCM water, in PySCF (1 atoms): 11 s on 4 vCPUs (AMD EPYC).", "def2-TZVPD single points in PySCF, in three functionals in SMD water, 3 runs (37 atoms): 535 to 639 s each on 8 vCPUs (AMD EPYC, Intel Xeon)."]}